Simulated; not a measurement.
{"series": "A free film of brookite (Pbca) TiO2 with (001) faces, 6 layers of cations thick, bare", "what_changes": "the strain", "about": "These values are gathered from the members' own records, and the series may have further members that aren't given here. A pair of members is compared in the methods that have both. The methods disagree on it if two put it in opposite orders, each by more than any stated margin, and it's otherwise too close to tell if one is within that margin. Signs are counted likewise. A percentage is null where the mean size is within the margin. Agreement between methods doesn't show that they're right.", "quantities": [{"quantity": "the mean surface energy of its two faces, in J/m²", "methods_and_checks": ["Single points, in VASP unless another code is named, on r²SCAN+rVV10 structures that the learned potential PET-MAD searched, at 0 K with static nuclei. One-shot HSE06 is HSE06's energy and levels on r²SCAN+rVV10's orbitals, without self-consistency. r²SCAN+rVV10's bare surface energies, as means over Wulff shapes, against 17 measured on oxides, nearly all by calorimetry on powders: 28% off on average (our mark is 25%), and 7 are too large in size; the changes between them are 79% off (mark 50%), and 37 of 49 go the right way. This missed our marks. The measurements disagree too: monoclinic ZrO2 has 3.45 J/m² by its heat of solution (Radha et al., 2009), and 1.93 by that of adsorbing water (Drazin and Castro, 2015). r²SCAN+rVV10's shifts of the outer atoms, against 18 from diffraction on TiO2, Al2O3, MgO and ZnO: 64% off on average (our mark is 40%), and 12 are too large in size; 16 of 18 have the right sign. This missed our marks. A search with twice the effort, from another seed, found a lower form, by over 0.02 J/m², in 0 of 40 bare films that keep their phase. The largest gain was 0.00 J/m², or 0% of their mean surface energy. The records give the forms so found, but a film with no such start may have missed as much."], "members": [{"member": "at -2% biaxial strain", "note": "It lies on another cut of the crystal than the one that breaks the fewest bonds, on which it ended higher or left its phase. Like films may lie on either cut, and a difference between them can be mainly due to that.", "r²SCAN+rVV10": 1.378, "r²SCAN": 1.092, "PBEsol": 0.978, "LDA": 1.331, "one-shot HSE06": 0.906}, {"member": "at its crystal's own lattice", "note": "It lies on another cut of the crystal than the one that breaks the fewest bonds, on which it ended higher or left its phase. Like films may lie on either cut, and a difference between them can be mainly due to that.", "r²SCAN+rVV10": 1.314, "r²SCAN": 1.03, "PBEsol": 0.91, "LDA": 1.216, "one-shot HSE06": 0.79}, {"member": "at +2% biaxial strain", "note": "It lies on another cut of the crystal than the one that breaks the fewest bonds, on which it ended higher or left its phase. Like films may lie on either cut, and a difference between them can be mainly due to that.", "r²SCAN+rVV10": 1.175, "r²SCAN": 0.896, "PBEsol": 0.783, "LDA": 1.068, "one-shot HSE06": 0.636, "PBEsol in Quantum ESPRESSO": 0.804}, {"member": "with its lattice free", "note": "It lies on another cut of the crystal than the one that breaks the fewest bonds, on which it ended higher or left its phase. Like films may lie on either cut, and a difference between them can be mainly due to that.", "r²SCAN+rVV10": 1.297, "r²SCAN": 1.001, "PBEsol": 0.889, "LDA": 1.229, "one-shot HSE06": 0.765}], "agreement": {"margin": 0.02, "all methods": {"on_each_member's_sign": {"agree": 4, "disagree": 0}, "on_each_pair's_order": {"agree": 5, "disagree": 0, "too_close_to_tell": 1}}, "r²SCAN against r²SCAN+rVV10": {"on_each_member's_sign": {"agree": 4, "disagree": 0}, "on_each_pair's_order": {"agree": 5, "disagree": 0, "too_close_to_tell": 1}, "mean_difference": -0.286, "mean_absolute_difference_as_percent_of_the_mean_size": 22.2, "mean_absolute_difference_in_changes_between_members_as_percent_of_their_mean_size": 8.5}, "PBEsol against r²SCAN+rVV10": {"on_each_member's_sign": {"agree": 4, "disagree": 0}, "on_each_pair's_order": {"agree": 5, "disagree": 0, "too_close_to_tell": 1}, "mean_difference": -0.401, "mean_absolute_difference_as_percent_of_the_mean_size": 31.1, "mean_absolute_difference_in_changes_between_members_as_percent_of_their_mean_size": 8.3}, "LDA against r²SCAN+rVV10": {"on_each_member's_sign": {"agree": 4, "disagree": 0}, "on_each_pair's_order": {"agree": 5, "disagree": 0, "too_close_to_tell": 1}, "mean_difference": -0.08, "mean_absolute_difference_as_percent_of_the_mean_size": 6.2, "mean_absolute_difference_in_changes_between_members_as_percent_of_their_mean_size": 33.5}, "one-shot HSE06 against r²SCAN+rVV10": {"on_each_member's_sign": {"agree": 4, "disagree": 0}, "on_each_pair's_order": {"agree": 5, "disagree": 0, "too_close_to_tell": 1}, "mean_difference": -0.517, "mean_absolute_difference_as_percent_of_the_mean_size": 40.0, "mean_absolute_difference_in_changes_between_members_as_percent_of_their_mean_size": 33.4}}}, {"quantity": "the film's energy over the compound's usual crystal, in meV per cation", "methods_and_checks": ["Single points, in VASP unless another code is named, on r²SCAN+rVV10 structures that the learned potential PET-MAD searched, at 0 K with static nuclei. One-shot HSE06 is HSE06's energy and levels on r²SCAN+rVV10's orbitals, without self-consistency. r²SCAN+rVV10's bare surface energies, as means over Wulff shapes, against 17 measured on oxides, nearly all by calorimetry on powders: 28% off on average (our mark is 25%), and 7 are too large in size; the changes between them are 79% off (mark 50%), and 37 of 49 go the right way. This missed our marks. The measurements disagree too: monoclinic ZrO2 has 3.45 J/m² by its heat of solution (Radha et al., 2009), and 1.93 by that of adsorbing water (Drazin and Castro, 2015). r²SCAN+rVV10's shifts of the outer atoms, against 18 from diffraction on TiO2, Al2O3, MgO and ZnO: 64% off on average (our mark is 40%), and 12 are too large in size; 16 of 18 have the right sign. This missed our marks. A search with twice the effort, from another seed, found a lower form, by over 0.02 J/m², in 0 of 40 bare films that keep their phase. The largest gain was 0.00 J/m², or 0% of their mean surface energy. The records give the forms so found, but a film with no such start may have missed as much."], "members": [{"member": "at -2% biaxial strain", "note": "It lies on another cut of the crystal than the one that breaks the fewest bonds, on which it ended higher or left its phase. Like films may lie on either cut, and a difference between them can be mainly due to that.", "r²SCAN+rVV10": 352.7, "r²SCAN": 273.9, "PBEsol": 226.0, "LDA": 303.8, "one-shot HSE06": 205.3}, {"member": "at its crystal's own lattice", "note": "It lies on another cut of the crystal than the one that breaks the fewest bonds, on which it ended higher or left its phase. Like films may lie on either cut, and a difference between them can be mainly due to that.", "r²SCAN+rVV10": 325.1, "r²SCAN": 238.6, "PBEsol": 194.1, "LDA": 283.8, "one-shot HSE06": 162.4}, {"member": "at +2% biaxial strain", "note": "It lies on another cut of the crystal than the one that breaks the fewest bonds, on which it ended higher or left its phase. Like films may lie on either cut, and a difference between them can be mainly due to that.", "r²SCAN+rVV10": 326.0, "r²SCAN": 232.4, "PBEsol": 192.3, "LDA": 301.3, "one-shot HSE06": 158.3}, {"member": "with its lattice free", "note": "It lies on another cut of the crystal than the one that breaks the fewest bonds, on which it ended higher or left its phase. Like films may lie on either cut, and a difference between them can be mainly due to that.", "r²SCAN+rVV10": 320.7, "r²SCAN": 230.9, "PBEsol": 188.7, "LDA": 287.2, "one-shot HSE06": 155.8}], "agreement": {"margin": 3.0, "all methods": {"on_each_member's_sign": {"agree": 4, "disagree": 0}, "on_each_pair's_order": {"agree": 2, "disagree": 2, "too_close_to_tell": 2}}, "r²SCAN against r²SCAN+rVV10": {"on_each_member's_sign": {"agree": 4, "disagree": 0}, "on_each_pair's_order": {"agree": 4, "disagree": 0, "too_close_to_tell": 2}, "mean_difference": -87.2, "mean_absolute_difference_as_percent_of_the_mean_size": 26.3, "mean_absolute_difference_in_changes_between_members_as_percent_of_their_mean_size": 49.2}, "PBEsol against r²SCAN+rVV10": {"on_each_member's_sign": {"agree": 4, "disagree": 0}, "on_each_pair's_order": {"agree": 5, "disagree": 0, "too_close_to_tell": 1}, "mean_difference": -131.0, "mean_absolute_difference_as_percent_of_the_mean_size": 39.5, "mean_absolute_difference_in_changes_between_members_as_percent_of_their_mean_size": 22.7}, "LDA against r²SCAN+rVV10": {"on_each_member's_sign": {"agree": 4, "disagree": 0}, "on_each_pair's_order": {"agree": 3, "disagree": 1, "too_close_to_tell": 2}, "mean_difference": -37.1, "mean_absolute_difference_as_percent_of_the_mean_size": 11.2, "mean_absolute_difference_in_changes_between_members_as_percent_of_their_mean_size": 83.0}, "one-shot HSE06 against r²SCAN+rVV10": {"on_each_member's_sign": {"agree": 4, "disagree": 0}, "on_each_pair's_order": {"agree": 4, "disagree": 0, "too_close_to_tell": 2}, "mean_difference": -161.0, "mean_absolute_difference_as_percent_of_the_mean_size": 48.5, "mean_absolute_difference_in_changes_between_members_as_percent_of_their_mean_size": 65.1}}}, {"quantity": "the film's gap, in eV", "methods_and_checks": ["Single points, in VASP unless another code is named, on r²SCAN+rVV10 structures that the learned potential PET-MAD searched, at 0 K with static nuclei. One-shot HSE06 is HSE06's energy and levels on r²SCAN+rVV10's orbitals, without self-consistency. The crystals' ionisation energies in HSE06, one-shot or self-consistent, against 9 from photoemission on oxides and GaN: 7% off on average (our mark is 10%), and 3 are too large in size; the changes between them are 71% off (mark 50%), and 24 of 27 go the right way. This missed our marks. A search with twice the effort, from another seed, found a lower form, by over 0.02 J/m², in 0 of 40 bare films that keep their phase. The largest gain was 0.00 J/m², or 0% of their mean surface energy. The records give the forms so found, but a film with no such start may have missed as much. One-shot gaps are wider than self-consistent ones by 10% in TiO2, 32% in CeO2, and within 5% of them in our other compounds that had both."], "members": [{"member": "at -2% biaxial strain", "note": "It lies on another cut of the crystal than the one that breaks the fewest bonds, on which it ended higher or left its phase. Like films may lie on either cut, and a difference between them can be mainly due to that.", "r²SCAN+rVV10": 2.47, "one-shot HSE06": 4.03}, {"member": "at its crystal's own lattice", "note": "It lies on another cut of the crystal than the one that breaks the fewest bonds, on which it ended higher or left its phase. Like films may lie on either cut, and a difference between them can be mainly due to that.", "r²SCAN+rVV10": 2.52, "one-shot HSE06": 4.08}, {"member": "at +2% biaxial strain", "note": "It lies on another cut of the crystal than the one that breaks the fewest bonds, on which it ended higher or left its phase. Like films may lie on either cut, and a difference between them can be mainly due to that.", "r²SCAN+rVV10": 2.57, "one-shot HSE06": 4.14}, {"member": "with its lattice free", "note": "It lies on another cut of the crystal than the one that breaks the fewest bonds, on which it ended higher or left its phase. Like films may lie on either cut, and a difference between them can be mainly due to that.", "r²SCAN+rVV10": 2.52, "one-shot HSE06": 4.09}], "agreement": {"margin": 0.05, "one-shot HSE06 against r²SCAN+rVV10": {"on_each_member's_sign": {"agree": 4, "disagree": 0}, "on_each_pair's_order": {"agree": 1, "disagree": 0, "too_close_to_tell": 5}, "mean_difference": 1.56, "mean_absolute_difference_as_percent_of_the_mean_size": 62.1, "mean_absolute_difference_in_changes_between_members_as_percent_of_their_mean_size": null}}}, {"quantity": "the crystal's ionisation energy through the film's faces, as their mean, in eV", "methods_and_checks": ["Single points, in VASP unless another code is named, on r²SCAN+rVV10 structures that the learned potential PET-MAD searched, at 0 K with static nuclei. One-shot HSE06 is HSE06's energy and levels on r²SCAN+rVV10's orbitals, without self-consistency. The crystals' ionisation energies in HSE06, one-shot or self-consistent, against 9 from photoemission on oxides and GaN: 7% off on average (our mark is 10%), and 3 are too large in size; the changes between them are 71% off (mark 50%), and 24 of 27 go the right way. This missed our marks. A search with twice the effort, from another seed, found a lower form, by over 0.02 J/m², in 0 of 40 bare films that keep their phase. The largest gain was 0.00 J/m², or 0% of their mean surface energy. The records give the forms so found, but a film with no such start may have missed as much. One-shot gaps are wider than self-consistent ones by 10% in TiO2, 32% in CeO2, and within 5% of them in our other compounds that had both."], "members": [{"member": "at -2% biaxial strain", "note": "It lies on another cut of the crystal than the one that breaks the fewest bonds, on which it ended higher or left its phase. Like films may lie on either cut, and a difference between them can be mainly due to that.", "r²SCAN+rVV10": 9.04, "one-shot HSE06": 9.74}, {"member": "at its crystal's own lattice", "note": "It lies on another cut of the crystal than the one that breaks the fewest bonds, on which it ended higher or left its phase. Like films may lie on either cut, and a difference between them can be mainly due to that.", "r²SCAN+rVV10": 8.83, "one-shot HSE06": 9.53}, {"member": "at +2% biaxial strain", "note": "It lies on another cut of the crystal than the one that breaks the fewest bonds, on which it ended higher or left its phase. Like films may lie on either cut, and a difference between them can be mainly due to that.", "r²SCAN+rVV10": 8.68, "one-shot HSE06": 9.39}, {"member": "with its lattice free", "note": "It lies on another cut of the crystal than the one that breaks the fewest bonds, on which it ended higher or left its phase. Like films may lie on either cut, and a difference between them can be mainly due to that.", "r²SCAN+rVV10": 8.8, "one-shot HSE06": 9.5}], "agreement": {"margin": 0.05, "one-shot HSE06 against r²SCAN+rVV10": {"on_each_member's_sign": {"agree": 4, "disagree": 0}, "on_each_pair's_order": {"agree": 5, "disagree": 0, "too_close_to_tell": 1}, "mean_difference": 0.703, "mean_absolute_difference_as_percent_of_the_mean_size": 7.9, "mean_absolute_difference_in_changes_between_members_as_percent_of_their_mean_size": 2.7}}}, {"quantity": "the mean surface stress, in N/m", "methods_and_checks": ["Single points, in VASP unless another code is named, on r²SCAN+rVV10 structures that the learned potential PET-MAD searched, at 0 K with static nuclei. One-shot HSE06 is HSE06's energy and levels on r²SCAN+rVV10's orbitals, without self-consistency. It hasn't been checked against measurements. A search with twice the effort, from another seed, found a lower form, by over 0.02 J/m², in 0 of 40 bare films that keep their phase. The largest gain was 0.00 J/m², or 0% of their mean surface energy. The records give the forms so found, but a film with no such start may have missed as much."], "members": [{"member": "at -2% biaxial strain", "note": "It lies on another cut of the crystal than the one that breaks the fewest bonds, on which it ended higher or left its phase. Like films may lie on either cut, and a difference between them can be mainly due to that.", "r²SCAN+rVV10": 1.98}, {"member": "at its crystal's own lattice", "note": "It lies on another cut of the crystal than the one that breaks the fewest bonds, on which it ended higher or left its phase. Like films may lie on either cut, and a difference between them can be mainly due to that.", "r²SCAN+rVV10": -1.73}, {"member": "at +2% biaxial strain", "note": "It lies on another cut of the crystal than the one that breaks the fewest bonds, on which it ended higher or left its phase. Like films may lie on either cut, and a difference between them can be mainly due to that.", "r²SCAN+rVV10": -2.8}]}]}